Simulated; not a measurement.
{"formula": "RaBe2P2", "space_group": "I4/mmm", "property": "electric field gradients and quadrupole couplings", "method": {"name": "r²SCAN", "program": "dft", "known_error": "In our tests on 74 crystals, 83 quadrupole couplings of various elements lay typically 10% from the measured ones, and within 25% four times in five, though small ones can be far off."}, "notes": ["The gradients are for atoms at rest. Vzz is the tensor's principal value of largest size. A coupling is the size of eQVzz/h, for the isotope's tabulated quadrupole moment Q (Stone, IAEA, INDC(NDS)-0833, 2021).", "We haven't compared a gradient at Ra with measurement, so the known error doesn't cover it.", "The values leave out spin–orbit coupling.", "The remaining notes are on the crystal's structure and ground state.", "Nearly all the compounds of Ra from which the hull is built are copies of like elements' compounds, so a missing competing phase is likelier than usual."], "structure": {"cell": {"a": 3.796, "c": 13.127}, "sites": [["Ra", "2a", 0, 0, 0], ["Be", "4d", 0, 0.5, 0.25], ["P", "4e", 0, 0, 0.3432]], "relaxed_in": "r²SCAN", "starting_structure": "a guess, made by putting other elements into another crystal's structure, with its cell estimated from like compounds, by learned potentials and a fit to DFT's volumes"}, "values": {"sites": {"Ra": {"Vzz_1e21_V_per_m2": -20.5, "asymmetry": 0.0}, "Be": {"Vzz_1e21_V_per_m2": 0.018, "asymmetry": 0.0, "Vzz_axis": "along c", "isotope": "9Be", "quadrupole_coupling_size_MHz": 0.023, "highest_NQR_line_MHz": 0.011}, "P": {"Vzz_1e21_V_per_m2": -0.95, "asymmetry": 0.0}}}, "ground_state": {"method": "r²SCAN", "program": "dft", "energy_above_hull_meV_per_atom": 0, "magnetic_order": "none"}, "notes_on_the_results": {"notes": ["The remaining notes are on the crystal's structure and ground state.", "At its size, the gap in r²SCAN is typically 20 to 40% too narrow, by our tests, and can be under half the real one."]}, "run_times": {"this_property": ["r²SCAN single point with electric field gradients (5 atoms, 400 k-points): 10 s on 4 vCPUs (Intel Xeon)."]}}